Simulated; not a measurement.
{"formula": "In8As7P", "space_group": "F-43m", "property": "Bader charges", "method": {"name": "r²SCAN+rVV10, with Bader's analysis of the density", "program": "our DFT code", "known_error": "In our tests on over 100 crystals, our DFT code's and VASP's mean charges of an element differed by 0.01 e in the median, and by about 0.3 e at most, in perchlorates, where our DFT code's match a calculation with all the electrons."}, "notes": ["A Bader charge is not an oxidation state: in a salt it's usually smaller, and in an alloy it also counts how the atoms share the space.", "Our own script averages the atoms' charges, and gives any maximum of the density on a bond between two like atoms of a non-metal or metalloid to those atoms."], "caution": "The crystal's structure or ground state is in some doubt; see the notes after the results.", "values": {"mean_charges_e": {"In": 0.85, "As": -0.84, "P": -0.95}, "mean_basin_volumes_Å3": {"In": 23.1, "As": 32.6, "P": 30.8}}, "structure": {"cell": {"a": 12.114}, "sites": [["In", "16e", 0.1251, 0.1251, 0.1251], ["In", "16e", 0.6228, 0.6228, 0.6228], ["As", "4a", 0, 0, 0], ["As", "24g", 0.5004, 0.25, 0.25], ["P", "4b", 0.5, 0.5, 0.5]], "relaxed_in": "r²SCAN+rVV10", "starting_structure": "an ordered model of a disordered alloy, made by putting other elements into a structure from the Materials Project or the Crystallography Open Database and relaxing it with the learned potential PET-OMat"}, "ground_state": {"method": "r²SCAN+rVV10", "program": "our DFT code", "energy_above_hull_meV_per_atom": 2, "magnetic_order": "none"}, "notes_on_the_results": {"notes": ["The remaining notes are on the crystal's structure and ground state.", "In r²SCAN+rVV10, a gap as narrow as this crystal's is often half the real one, or less."]}, "run_times": {"this_property": ["Our DFT code, r²SCAN+rVV10 single point with Bader charges (16 atoms, 5×5×5 k-mesh): 39 s on 4 vCPUs (AMD EPYC)."]}}